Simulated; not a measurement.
{"formula": "LiSrBO3", "space_group": "P2_1/c", "property": "relaxed structure and ground state", "method": {"name": "SCAN", "program": "VASP 6.6.1", "in_general": "The crystal is relaxed with density functional theory in VASP, a plane-wave PAW code, using SCAN, a meta-GGA functional, with spin. DFT starts from a learned potential's guess (PET-MAD or PET-OMat) where that lies near the starting structure, and from the starting structure too where the guess goes far. A few collinear magnetic orders are tried wherever a moment survives, and the relaxation keeps the starting symmetry unless such an order lowers it. All this is at 0 K, for perfectly ordered crystals, without zero-point energy, spin–orbit coupling, a Hubbard U or long-range dispersion forces. VASP gives the energies, forces and stresses, and our own optimiser moves the atoms and the cell, with the stress corrected for the finite cutoff."}, "values": {"volume_Å3_per_atom": 11.59, "density_g_per_cm3": 3.66, "formation_energy_eV_per_atom": -2.876, "band_gap_eV": 5.05, "least_direct_gap_eV": 5.3, "magnetic_order": "none"}, "structure": {"cell": {"a": 6.461, "b": 6.674, "c": 7.672, "beta": 122.79}, "sites": [["Li", "4e", 0.0927, 0.0926, 0.1942], ["Sr", "4e", 0.3341, 0.6227, 0.1348], ["B", "4e", 0.2366, 0.1336, 0.9257], ["O", "4e", 0.0592, 0.1103, 0.7164], ["O", "4e", 0.2571, 0.5107, 0.5622], ["O", "4e", 0.386, 0.2009, 0.4925]], "relaxed_in": "SCAN", "starting_structure": "a measured one from the Crystallography Open Database", "before_relaxation": {"space_group": "P2_1/c", "cell": {"a": 6.48, "b": 6.68, "c": 7.702, "beta": 123.11}, "sites": [["Li", "4e", 0.0928, 0.0914, 0.193], ["Sr", "4e", 0.3344, 0.6238, 0.1324], ["B", "4e", 0.2384, 0.1326, 0.927], ["O", "4e", 0.0618, 0.1105, 0.7178], ["O", "4e", 0.2596, 0.5103, 0.5633], ["O", "4e", 0.3867, 0.2007, 0.494]]}}, "measured": ["Measured at an unlisted temperature: a = 6.480 Å, b = 6.680 Å, c = 7.702 Å and β = 123.11° (Cheng et al., Chemistry of Materials 13, 1841, 2001; COD 4001744). The relaxed volume is 0.4% smaller. In the measured cell, the relaxed fractional coordinates put every atom within 0.03 Å of its measured place."], "notes_on_the_results": {"notes": ["Relaxed LiSrBO₃: space group P2_1/c, 24 atoms in the primitive cell, 11.59 Å³ per atom, 3.66 g/cm³", "Neighbours: Li has 5 O at 1.95 to 2.16 Å. Sr has 7 O at 2.50 to 2.69 Å. B has 3 O (1 at 1.37, 1 at 1.38 and 1 at 1.39 Å). O1 has 1 B at 1.39 Å, 2 Li at 2.00 and 2.01 Å and 2 Sr at 2.51 and 2.68 Å. O2 has 1 B at 1.38 Å, 2 Li at 1.95 and 2.11 Å and 2 Sr at 2.50 and 2.55 Å. O3 has 1 B at 1.37 Å, 1 Li at 2.16 Å and 3 Sr (1 at 2.52, 1 at 2.53 and 1 at 2.69 Å). The shortest Li–B distance is 2.35 Å, Li–Li 2.82 Å, Sr–B 2.99 Å, Li–Sr 3.17 Å and Sr–Sr 3.84 Å.", "Formation energy: −2.876 eV per atom, from bcc Li (space group Im-3m), fcc Sr (space group Fm-3m, ferromagnetic in SCAN, unlike the real metal), α-rhombohedral B (space group R-3m) and O₂ molecules.", "Magnetism: no moments survive from a start with parallel spins.", "Band gap (SCAN): 5.05 eV, indirect, from the zone-boundary point k = (0.5, 0, 0) to Γ. The least direct gap is 5.30 eV, at a point near k = (0.02, 0, 0.06). Here k is in the reciprocal axes of the conventional cell."]}, "run_times": {"this_calculation": ["The learned potential PET-MAD, first guess at the structure, which DFT may not use (24 atoms): 10 s on 4 vCPUs (Intel Xeon).", "VASP, SCAN single point (24 atoms, 3×3×3 k-mesh, spin-polarised, light settings): 11 min on 4 vCPUs (AMD EPYC).", "VASP, SCAN single point (24 atoms, 72 k-points): 4.7 min on 16 vCPUs (AMD EPYC).", "The learned potential PET-OMat, finite-difference Hessian to precondition DFT's relaxation (24 atoms): 12 s on 4 vCPUs (AMD EPYC).", "VASP, SCAN relaxation (24 atoms, 3×3×3 k-mesh, 4 steps): 7.7 min on 16 vCPUs (AMD EPYC).", "VASP, SCAN single point with band energies (24 atoms, 36 k-points, bands at 109 k-points): 8.4 min on 16 vCPUs (Intel Xeon).", "Together these used 6.3 vCPU-hours."]}}